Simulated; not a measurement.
{"formula": "ThTiPt4Al2", "space_group": "R-3m", "property": "plasma frequency and Fermi velocity", "method": {"name": "r²SCAN", "program": "The DFT code and BoltzTraP2 26.3.1", "known_error": "In our tests on 28 metals, its plasma frequencies missed the measured ones by 13% in the median and were mostly too high, most of all in the magnets Fe and FeSn, at 1.7 and 2.6 times the measured."}, "notes": ["BoltzTraP2 interpolated the bands from 144 irreducible k-points. The sums over the Fermi surface are at 300 K, without spin–orbit coupling. The plasma frequency is Drude's, unscreened. All electrons are taken to have one mean free path λ, which isn't calculated. Correlations that make electrons heavier are left out."], "structure": {"cell": {"a": 4.331, "c": 26.132}, "sites": [["Th", "3a", 0, 0, 0], ["Ti", "3b", 0, 0, 0.5], ["Pt", "6c", 0, 0, 0.1352], ["Pt", "6c", 0, 0, 0.4007], ["Al", "6c", 0, 0, 0.2382]], "relaxed_in": "r²SCAN", "starting_structure": "a calculated one from the Alexandria database"}, "values": {"plasma_frequency_eV": 2.31, "rms_fermi_velocity_1e5_m_per_s": 3.25, "resistivity_times_mean_free_path_1e-16_ohm_m2": 32.8, "lowest_plasma_frequency_eV": 1.53, "highest_plasma_frequency_eV": 2.61, "resistivity_times_mean_free_path_along_best_axis_1e-16_ohm_m2": 25.8, "resistivity_times_mean_free_path_along_worst_axis_1e-16_ohm_m2": 71.9}, "ground_state": {"method": "r²SCAN", "program": "dft", "energy_above_hull_meV_per_atom": 0, "magnetic_order": "none"}, "notes_on_the_results": {"notes": ["The plasma frequency is 2.61 eV in the ab plane and 1.53 along c, with a root mean square of 2.31. On their own k-mesh, these sums have 0.34 states per eV and atom at the Fermi level.", "The resistivity times λ is 25.8 × 10⁻¹⁶ Ω m² in the ab plane and 71.9 along c, with a harmonic mean of 32.8."]}, "run_times": {"this_property": ["r²SCAN single point with band energies, 2 runs (8 atoms, 392 k-points): 20 s (bands at 66 k-points) and 27 s (bands at 144 k-points) on 4 vCPUs (Intel Xeon).", "r²SCAN single point with band energies (8 atoms, 392 k-points, bands at 320 k-points): 17 s on 16 vCPUs (Intel Xeon).", "BoltzTraP2, band interpolation and Boltzmann transport, 2 runs (8 atoms, 5 bands): 3 s (66 irreducible k-points) and 3 s (144 irreducible k-points) on 4 vCPUs (Intel Xeon).", "Together these used 8.1 vCPU-minutes."]}}